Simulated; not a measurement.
{"formula": "TbDyO2(CN2)", "space_group": "P3m1", "property": "effective masses", "method": {"name": "r²SCAN without spin–orbit coupling or phonons, as the bare bands' conductivity masses, averaged over each edge's carriers at 300 K", "program": "Our DFT code and BoltzTraP2 26.3.1", "known_error": "We have no test with 4f electrons in the core, and in our tests against HSE06 with spin–orbit coupling, r²SCAN's mean masses were 8% off for the electrons of 12 semiconductors and 13% off for the holes of nine, which were mostly too light."}, "notes": ["A carrier's mass is the harmonic mean over directions.", "The distance to the next band is the least at one k-point, among the states within 0.1 eV of the edge.", "Real 4f levels, which are left out, can lie within the gap, and then take the place of a band edge.", "The remaining notes are on the crystal's structure and ground state.", "Tb and Dy are calculated as trivalent, with their 4f electrons held in the core, so those moments and levels are left out. Their PAW files are pslibrary's, regenerated with an added f projector that was set by agreement with VASP.", "Tb's filled 4f level can really lie above the anions' bands, and narrow the gap greatly.", "The gap in r²SCAN is usually too narrow, unless a real 4f level lies inside it."], "values": {"electron_mass_mₑ": 0.75, "electron_masses_by_direction_mₑ": {"in the ab plane": 0.62, "along c": 1.3}, "electron_density_of_states_mass_mₑ": 0.76, "effective_density_of_conduction_states_at_300_K_per_cm3": 1.7e+19, "conduction_bottom_at": "Γ", "distance_to_the_next_conduction_band_eV": 1.17, "hole_mass_mₑ": 2.9, "hole_masses_by_direction_mₑ": {"in the ab plane": 2.8, "along c": 3.2}, "hole_density_of_states_mass_mₑ": 7.6, "effective_density_of_valence_states_at_300_K_per_cm3": 5.3e+20, "valence_top_at": "Γ", "distance_to_the_next_valence_band_eV": 0.0}, "structure": {"cell": {"a": 3.72, "c": 8.167}, "sites": [["Tb", "1a", 0, 0, 0], ["Dy", "1b", "1/3", "2/3", 0.3547], ["C", "1c", "2/3", "1/3", 0.6767], ["O", "1a", 0, 0, 0.2813], ["O", "1b", "1/3", "2/3", 0.076], ["N", "1c", "2/3", "1/3", 0.5265], ["N", "1c", "2/3", "1/3", 0.827]], "relaxed_in": "r²SCAN", "starting_structure": "a calculated one from the Open Quantum Materials Database"}, "ground_state": {"method": "r²SCAN", "program": "our DFT code", "energy_above_hull_meV_per_atom": 0, "magnetic_order_without_4f_moments": "none"}, "run_times": {"this_property": ["Our DFT code, r²SCAN single point with band energies, 6 runs (7 atoms, 108 k-points): from 4 s (bands at 1 k-point) to 10 s (bands at 320 k-points) on 4 vCPUs (AMD EPYC), summing to 45 s.", "BoltzTraP2, band interpolation and Boltzmann transport (7 atoms, 3 bands, 566 irreducible k-points): 12 s on 4 vCPUs (AMD EPYC).", "Together these used 3.8 vCPU-minutes."]}}